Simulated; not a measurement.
{"formula": "Sc2CoNi2", "space_group": "Immm", "property": "magnetic moments under pressure", "method": {"name": "r²SCAN, from cells of slightly less and more volume with the shape and atoms relaxed, at 0 K", "program": "dft", "known_error": "In our tests of r²SCAN on three strongly magnetic metals, the net moment's fall with pressure was within 12% of the measured one in two of them, but three times too small in YFe₂, and in 29 crystals whose d ln m/d ln V was 1 or more, another meta-GGA found no magnetic order in half, and typically differed by a factor of two in the rest."}, "notes": ["The remaining notes are on the crystal's structure and ground state.", "r²SCAN puts the magnetic metals Cr, Fe and Co too low in energy beside many of their compounds, so one that has been made can seem unstable, most of all where that element is among its competing phases.", "r²SCAN can give a metal moments that are too large, or that the real one lacks, and can choose the wrong order."], "structure": {"cell": {"a": 4.002, "b": 4.891, "c": 7.793}, "sites": [["Sc", "4i", 0, 0, 0.3028], ["Co", "2b", 0, 0.5, 0.5], ["Ni", "4g", 0, 0.2562, 0]], "relaxed_in": "r²SCAN", "starting_structure": "a calculated one from the Alexandria database"}, "values": {"log_moment_slope_with_log_volume": 0.95, "hydrostatic_bulk_modulus_GPa": 118}, "ground_state": {"method": "r²SCAN", "program": "dft", "energy_above_hull_meV_per_atom": 85, "magnetic_order": "antiferromagnetic"}, "notes_on_the_results": {"notes": ["With 2% less and more volume (steps of 0.02 in ln V), and the shape and atoms relaxed, in the same magnetic order, the pressure changes by +2.45 and −2.26 GPa, which is a bulk modulus of 118 GPa. Each 1% of volume changes a by 0.20%, b by 0.34% and c by 0.46%.", "The integral of the spin density's size, which is 0.68 μB per atom, changes by −1.96% when squeezed and by +1.83% when stretched, so d ln m/d ln V is 0.95."]}, "run_times": {"this_property": ["r²SCAN relaxation in a fixed cell, 8 runs (20 atoms, 324 k-points, spin-polarised): from 76 s (2 steps) to 2.8 min (4 steps) on 16 vCPUs (Intel Xeon), summing to 16 min."]}}